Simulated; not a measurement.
{"step": "(CH3)3CNH* → (CH3)3CN* + H*", "face": "Mo₅Si₃(110)", "about": "Part of a network of reactions for the thermal atomic layer deposition of Mo5Si3 on itself. The slab was cut from the crystal at rev-vdW-DF2's lattice (a = 9.661, c = 4.905 Å), and is 6.8 Å thick, with its lowest 39% of atoms held and Si outermost. In rev-vdW-DF2 it had the lowest surface energy of 18 endings of 3 low-index faces that aren't polar, each in its smallest cell, at chemical potentials midway between those of the film's equilibria with its two neighbouring solids. In rev-vdW-DF2's tests of this slab with Cl, CO and an adatom, a finer k-mesh than the energies' moved an energy of adsorption by up to 0.01 eV (0.7%), a wider cell (where the site was the same) by 0.010 eV (0.5%), and more held layers by 0.11 eV (5.8%), where the percentages are of those energies' mean size.", "method": "Plane-wave PAW DFT in our DFT code. rev-vdW-DF2 made the structures and vibrations, from starts that learned potentials proposed, and r²SCAN+rVV10, optB88-vdW and RPBE are single points on those structures. optB88-vdW is close kin to rev-vdW-DF2, so their agreement shows little, and RPBE has no dispersion, so it binds large fragments too weakly. A star marks what is adsorbed. Each fragment is alone in its cell on a clean face, where a film that grows is crowded and rough. Energies are electronic, with no zero-point energy unless they say so. The slab is Mo30Si24, with its lowest 21 atoms held, in a cell of 1.01 nm² by 25 Å, with a dipole correction. Its k-mesh is 2×2 shifted for structures and 3×3 for energies, which are extrapolated from a Gaussian smearing of 0.2 eV. Each energy had a search for lower electronic states. rev-vdW-DF2's also tested for a magnet, and the other methods have spin only where it found one. Wavenumbers are with the slab held still, so by the reduced mass the stretch of a bond to one of its atoms is too low, by up to about half where that atom is much the lighter. Reactants and products are each at their lowest found, and apart, from runs that aren't among those timed here. Atoms count as bonded within 1.22 times the sum of their covalent radii plus 0.1 Å, and hollows of different stacking aren't told apart.", "search": "The learned potential PET-MAD began 18 scans and 40 guesses with the bonds half made, and refined the lowest, which it also tried at 24 other places. Another learned potential climbed from 32 copies of the lowest tops. DFT tried 3 of the lowest paths, and a lower one may exist. Moves between sites and conformers are taken to be faster than the step. One calculator jumped between all these structures, which is the likely cause of any warning on its trajectory's energy.", "known_errors": ["Against 15 barriers of small molecules on Ru, Rh, Ir and NiAl, derived from measurements (three are those of functionals that match molecular beams, one of them RPBE), the mean absolute error was 0.41 eV (46% of the mean size) in rev-vdW-DF2, 0.50 (55%) in r²SCAN+rVV10, 0.35 (39%) in optB88-vdW and 0.16 (18%) in RPBE. On average rev-vdW-DF2 put the 7 from the gas 0.56 eV (77%) too low, the 5 splittings on the surface 0.29 eV (31%) too low and the 3 recombinations 0.28 eV (22%) too high. In rev-vdW-DF2, 29 differences between them of over 0.2 eV (0.87 on average) were 58% off, and 86% had the right sign. So rev-vdW-DF2 missed our pass mark (0.2 eV and 25%, with differences under 50% off and 85% right in sign). RPBE met it. Trends between faces are barely tested. No measured case had a halogen, a precursor or a large ligand, or was on Mo or a silicide.", "A random 162 steps were searched again on PET-MAD alone, about three times as hard and from another seed. In rev-vdW-DF2 its top was over 0.1 eV lower (about 14% of a typical barrier) in 24, and that much higher in 11. Only 10 of the lower ones were converged saddles that lead to the products, and those were at most 0.5 eV lower.", "As a test of the program alone, VASP made r²SCAN+rVV10 single points on the same structures for 1099 steps of smaller fragments without spin. Its barriers differed from our DFT code's by a mean 0.004 eV (0.6% of their mean size), and by at most 0.03."], "outcome": "The top is a saddle that was converged on DFT's forces, with a negative curvature along its mode. DFT relaxations from its two sides gave the structures before and after it. Those could stop at 0.05 eV/Å, so either may be a shelf and no true minimum.", "top_above_the_reactants_eV": {"rev-vdW-DF2": 1.22, "r²SCAN+rVV10": 1.3, "optB88-vdW": 1.24, "RPBE": 1.4, "range": "0.18 eV, 14% of their mean size (0.08 eV without RPBE)"}, "reaction_energy_eV": {"rev-vdW-DF2": -0.33, "r²SCAN+rVV10": -0.34, "optB88-vdW": -0.3, "RPBE": -0.08, "range": "0.26 eV, 99% of their mean size (0.04 eV without RPBE)", "signs": "agree"}, "rates": {"about": "By transition-state theory, at kT/h over the highest in free energy of the top and the two sides, with no tunnelling, diffusion or count of equivalent paths. Where two fragments meet, a constant is per site, and is to be multiplied by both coverages. The adsorbate's atoms vibrate harmonically on a rigid slab, with imaginary modes and those under 50 cm⁻¹ raised to that, which understates the entropy of what is loosely bound.", "°C": [200, 300, 400], "forward": {"rev-vdW-DF2_zero_point_change_to_the_top_eV": -0.2, "rev-vdW-DF2_prefactor_over_the_top_at_300_°C_per_s": "8.7e+12", "log10_rate_constant_per_s": {"rev-vdW-DF2": [2.0, 4.0, 5.4], "r²SCAN+rVV10": [1.2, 3.3, 4.8], "optB88-vdW": [1.8, 3.8, 5.2], "RPBE": [0.1, 2.4, 4.0], "range": [1.9, 1.6, 1.4], "range_without_RPBE": [0.8, 0.7, 0.6]}}, "backward": {"rev-vdW-DF2_zero_point_change_to_the_top_eV": -0.06, "rev-vdW-DF2_prefactor_over_the_top_at_300_°C_per_s": "1.3e+13", "log10_rate_constant_per_s": {"rev-vdW-DF2": [-2.8, 0.1, 2.0], "r²SCAN+rVV10": [-3.7, -0.7, 1.4], "optB88-vdW": [-2.7, 0.1, 2.1], "RPBE": [-2.1, 0.6, 2.5], "range": [1.6, 1.3, 1.1], "range_without_RPBE": [1.0, 0.8, 0.7]}}}, "in_rev-vdW-DF2": {"apart": {"(CH3)3CNH*": "N to 2 Mo", "(CH3)3CN*": "N to 2 Mo and 1 Si", "H*": "H to 2 Mo"}, "along_the_path": {"before": {"eV_against_the_top_on_the_structures_mesh": -1.14, "parting_N14–H15_Å": 1.03, "bonded": "N to 2 Mo"}, "top": {"eV_against_the_top_on_the_structures_mesh": 0.0, "parting_N14–H15_Å": 1.52, "bonded": "N to 2 Mo; H to 1 Si"}, "after": {"eV_against_the_top_on_the_structures_mesh": -0.52, "parting_N14–H15_Å": 2.53, "bonded": "N to 2 Mo; H to 1 Si"}}, "at_the_top": {"bonds_to_the_slab_Å": {"N14–Mo(s)": [2.05, 2.05], "H15–Si(s)": [1.63]}, "own_bonds_Å": {"C1–C5": 1.54, "C5–C6": 1.53, "C5–C10": 1.53, "C5–N14": 1.5}, "bader_charge_e": -0.94, "bader_charges_e": {"C1": 0.02, "C5": 0.33, "C6": 0.02, "C10": 0.02, "N14": -1.03}, "work_function_eV": {"clean": 4.92, "with_it": 4.35}, "d_band_centre_of_the_bonded_atoms_when_clean_eV": -0.32, "largest_move_of_a_slab_atom_Å": 0.37, "wavenumbers_cm-1": "1218i 61 72 112 204 232 241 261 293 308 370 373 482 529 541 706 770 873 897 903 930 999 1010 1142 1184 1195 1333 1337 1346 1366 1414 1423 1424 1435 1442 1454 2929 2931 2938 3001 3003 3004 3009 3020 3021", "structure_Å": "C1 0.00 0.00 2.43; H2 -0.24 -1.00 2.02; H3 0.09 -0.08 3.52; H4 0.97 0.32 2.02; C5 -1.10 1.01 2.08; C6 -0.76 2.38 2.67; H7 -0.77 2.32 3.77; H8 -1.49 3.14 2.36; H9 0.24 2.71 2.36; C10 -2.44 0.55 2.67; H11 -2.68 -0.47 2.36; H12 -3.26 1.22 2.36; H13 -2.38 0.57 3.77; N14 -1.19 1.10 0.58; H15 -2.30 2.13 0.46; Mo(s) 0.03 1.81 -0.90; Mo(s) -1.81 -0.18 -0.90; Si(s) -3.02 2.80 -0.84"}}, "run_times": ["a search for a fragment's poses with the learned potential PET-MAD (69 atoms): 415 s on 16 vCPUs (AMD EPYC).", "a search for a step's saddles with the learned potential PET-MAD (69 atoms): 732 s on 16 vCPUs (Intel Xeon).", "rev-vdW-DF2 search for a saddle and its ends in our DFT code, with the learned potential PET-MAD choosing the steps (69 atoms): 845 s on 16 vCPUs (Intel Xeon).", "rev-vdW-DF2 relaxation of a slab in our DFT code (54 atoms): 20 s on 16 vCPUs (AMD EPYC).", "rev-vdW-DF2 single point on a slab in our DFT code, with a search for lower electronic states, 3 runs (54 to 69 atoms): 17 to 472 s each on 16 vCPUs (AMD EPYC, Intel Xeon).", "r²SCAN+rVV10 single point on a slab in our DFT code, with a search for lower electronic states, 2 runs (54 to 69 atoms): 51 to 240 s each on 16 vCPUs (AMD EPYC, Intel Xeon).", "optB88-vdW single point on a slab in our DFT code, with a search for lower electronic states, 2 runs (54 to 69 atoms): 41 to 65 s each on 16 vCPUs (Intel Xeon).", "RPBE single point on a slab in our DFT code, with a search for lower electronic states, 2 runs (54 to 69 atoms): 41 to 58 s each on 16 vCPUs (Intel Xeon).", "searches for saddles and their ends with a learned potential, and not DFT (69 atoms): 22 s on one shared H100.", "rev-vdW-DF2 force constants of an adsorbate by finite differences in our DFT code, 3 runs (69 atoms): 269 to 1,054 s each on 16 vCPUs (AMD EPYC, Intel Xeon)."]}